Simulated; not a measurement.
{"formula": "Ca2FeAgN", "space_group": "P4/mmm", "property": "optical response and colour of a metal", "method": {"name": "r²SCAN", "program": "dft", "known_error": "In our tests on 21 metals, its reflectance near 633 nm missed the measured one by 4 percentage points in the median, but by 19 to 28 in copper, TiN and AuAl₂, and in an earlier test by 38 in VN."}, "notes": ["The spectrum is that of independent particles, without local fields or spin–orbit coupling. The free electrons' damping isn't calculated, but taken as 0.1 eV. The transitions between bands are smeared by 0.1 eV, and their lifetimes, which would smooth peaks and dips, are left out.", "A reflectance is a flat surface's at normal incidence, and the colour is that of its mirror reflection in daylight. They and ε are means over polarisations. The film is free-standing and has that mean ε, and the sunlight is AM1.5G. The sphere is far smaller than the wavelength, and a value for a range is a mean over photon energy.", "r²SCAN puts the filled d bands of Ag too high, so any transitions from them begin too low, in a true metal by some tenths of an eV. These are the figures of the magnetic order that is given, and can change much with that order. The plasma energy and colour can be far off if the moments are false.", "The lowest plasmon is taken as the first energy at which ε₁ rises through zero with an ε₂ under 2, or under 5 if that zero is sharp. The strongest peak of energy loss can lie far higher.", "The remaining notes are on the crystal's structure and ground state.", "r²SCAN can give a metal moments that are too large, or that the real one lacks, and can choose the wrong order.", "r²SCAN puts the magnetic metals Cr, Fe and Co too low in energy beside many of their compounds, so this crystal's energy above the hull may be too high."], "structure": {"cell": {"a": 5.063, "c": 3.662}, "sites": [["Ca", "2e", 0, 0.5, 0.5], ["Fe", "1a", 0, 0, 0], ["Ag", "1c", 0.5, 0.5, 0], ["N", "1b", 0, 0, 0.5]], "relaxed_in": "r²SCAN", "starting_structure": "a calculated one from the Alexandria database"}, "values": {"unscreened_plasma_energy_of_free_electrons_eV": 2.99, "least_unscreened_plasma_energy_over_polarisations_eV": 2.55, "polarisation_of_plasmon_and_onset": "along c", "lowest_plasmon_eV": 1.21, "interband_onset_eV": null, "width_of_clear_window_above_plasmon_eV": 0.0, "reflectance_percent": {"450 nm": 52, "550 nm": 54, "633 nm": 45, "650 nm": 43}, "permittivity_at_633_nm": {"ε1": 8.4, "ε2": 15}, "interband_ε2": {"0.5 eV": 16, "0.75 eV": 7.5, "1 eV": 8.8, "1.25 eV": 9.7, "1.5 eV": 13, "2 eV": 16, "3 eV": 6.2, "5 eV": 3.6}, "colour_CIELAB": {"L*": 77, "a*": -6, "b*": 0, "C*": 6}, "sunlight_absorbed_by_an_opaque_piece_percent": 52, "daylight_through_a_10_nm_film_percent": 26, "width_of_hyperbolic_range_eV": 0.0, "absorption_of_a_small_sphere_in_water_um2_per_um3": {"400 to 700 nm": 24, "700 to 1350 nm": 7.9}, "mean_interband_ε2_from_800_to_2500_nm": 10}, "ground_state": {"method": "r²SCAN", "program": "dft", "energy_above_hull_meV_per_atom": 64, "magnetic_order": "antiferromagnetic"}, "notes_on_the_results": {"notes": ["The free electrons' plasma energy is 2.99 eV (2.6 across c and 3.7 along c). The plasmon is given for light polarised along c, where the crystal conducts best. With the transitions between bands, the lowest plasmon lies at 1.21 eV, where that polarisation's ε₁ rises through zero and ε₂, with the free electrons' part, is 2.4. With such a loss a zero counts only if its width is under a fifth of its energy, and this one's width is 0.15 eV, which depends on the assumed damping. By axis, the lowest plasmons are: none under 8 eV (a zero at 0.74 eV is too damped) across c and 1.21 eV along c.", "Up to 8 eV, the mean ε₂ of the transitions between bands has local peaks of 20 at 2.2 eV and 3.6 at 7.3 eV. For light polarised along c, the ε₂ of the transitions between bands is already over 1 at 0.3 eV, the lowest energy that is looked at, so no onset is given. It is over 1 at the plasmon, so no clear window, in which it would stay under 1, opens there.", "Between 0.5 and 5 eV, a small sphere of it in water absorbs with its most prominent peak at 3.68 eV, where its cross-section for each volume is 63 μm² per μm³ and ε is −1.1 + 4.0i for the polarisation that absorbs most. The sphere's plasmon needs ε₁ near −3.5 and a small ε₂.", "From 4.93 eV to 5.73 eV, ε₁ is negative for one polarisation and positive for another, and that is the widest of several such stretches. But to count as hyperbolic it has to be larger in size than ε₂ in both, and no such range is 0.05 eV wide. Within that stretch it comes nearest at 5.24 eV, where ε is 0.55 + 3.7i across c and −0.75 + 4.6i along c."]}, "run_times": {"this_property": ["r²SCAN single point with independent-particle optics (10 atoms, 8×8×8 k-mesh, 148 bands, k·p interpolation between the k-points, spin-polarised): 57 s on 16 vCPUs (AMD EPYC)."]}}